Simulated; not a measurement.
{"formula": "Mg3PdAu2", "space_group": "P4/mmm", "property": "Mössbauer parameters", "of": {"nucleus": "197Au"}, "method": {"name": "r²SCAN", "program": "dft", "known_error": "Those of linear gold(I) were 11 to 38% too small, and those of square-planar gold(III) up to 1.9 mm/s off, most of all where the measured one is near zero."}, "notes": ["Spin–orbit coupling is left out, which can move the gradients at and beside Au. In our tests it moved some heavy elements' by next to nothing, and Bi's in Bi₂Se₃ by over half.", "The line was fitted to shifts from −1.47 to +2.45 mm/s, so one outside that range may be further off."], "structure": {"cell": {"a": 3.21, "c": 9.844}, "sites": [["Mg", "1a", 0, 0, 0], ["Mg", "2g", 0, 0, 0.3424], ["Pd", "1d", 0.5, 0.5, 0.5], ["Au", "2h", 0.5, 0.5, 0.1727]], "relaxed_in": "r²SCAN", "starting_structure": "a calculated one from the Open Quantum Materials Database"}, "values": {"sites": {"Au": {"isomer_shift_mm_per_s": null, "quadrupole_splitting_mm_per_s": -0.07, "Vzz_1e21_V_per_m2": -0.69, "asymmetry": 0, "Vzz_axis": "along c"}}}, "ground_state": {"method": "r²SCAN", "program": "dft", "energy_above_hull_meV_per_atom": 2, "magnetic_order": "none"}, "notes_on_the_results": {"notes": ["The parameters are for atoms at rest. Velocities are for the γ ray of 77.3 keV. The splitting has the sign of eQVzz, for the ground level's tabulated quadrupole moment Q of +547 mb (Stone, IAEA, INDC(NDS)-0833, 2021).", "At Au the isomer shift comes out as +4.35 mm/s.", "At Au, a coarser mesh of k-points changes the quadrupole splitting by 0.01 mm/s.", "By Löwdin's projections in the DFT code, Au's d orbitals hold 9.83 electrons, and dxy + dx²−y² − (dxz + dyz)/2 − dz² is 0.00, with z along the axis of Vzz. These counts move charge from anions to cations, so they compare only between sites with like neighbours, and to about 0.03 electron. A positive imbalance makes Vzz more positive, but uneven p orbitals, which aren't counted, often outweigh it.", "The isomer shift is against a source in Pt, from the density at the nucleus by a straight line that is fitted to the measured shifts of 12 sites. It misses those by nearly a fifth of their range, so the shift isn't given as a value."]}, "run_times": {"this_property": ["r²SCAN single point with electric field gradients (6 atoms, 3,888 k-points): 58 s on 4 vCPUs (Intel Xeon).", "r²SCAN single point with electric field gradients on a coarser k-mesh as a check (6 atoms, 1,800 k-points): 22 s on 4 vCPUs (Intel Xeon).", "r²SCAN single point (6 atoms, 864 k-points): 13 s on 4 vCPUs (AMD EPYC).", "Together these used 6.2 vCPU-minutes."]}}